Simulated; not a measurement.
{"formula": "GaCl3", "space_group": "C2/m", "property": "relaxed structure and ground state", "method": {"name": "BEEF-vdW", "program": "VASP 6.6.1", "in_general": "The crystal is relaxed with density functional theory in VASP, a plane-wave PAW code, using BEEF-vdW, a nonlocal van der Waals functional that was trained on molecules, solids and surfaces, with spin. DFT starts from a learned potential's guess (PET-MAD or PET-OMat) where that lies near the starting structure, and from the starting structure too where the guess goes far. A few collinear magnetic orders are tried wherever a moment survives, and the relaxation keeps the starting symmetry unless such an order lowers it. All this is at 0 K, for perfectly ordered crystals, without zero-point energy, spin–orbit coupling or a Hubbard U. VASP gives the energies, forces and stresses, and our own optimiser moves the atoms and the cell, with the stress corrected for the finite cutoff."}, "values": {"volume_Å3_per_atom": 33.05, "density_g_per_cm3": 2.21, "formation_energy_eV_per_atom": -1.247, "band_gap_eV": 4.02, "least_direct_gap_eV": 4.06, "magnetic_order": "none"}, "structure": {"cell": {"a": 12.156, "b": 7.364, "c": 7.2, "beta": 124.87}, "sites": [["Ga", "4i", 0.156, 0, 0.2309], ["Cl", "4g", 0, 0.226, 0], ["Cl", "4i", 0.1829, 0, 0.5528], ["Cl", "4i", 0.321, 0, 0.2019]], "relaxed_in": "BEEF-vdW", "starting_structure": "a measured one from the Crystallography Open Database", "before_relaxation": {"space_group": "C2/m", "cell": {"a": 11.948, "b": 6.855, "c": 7.05, "beta": 125.69}, "sites": [["Ga", "4i", 0.1587, 0, 0.23], ["Cl", "4g", 0, 0.2369, 0], ["Cl", "4i", 0.1924, 0, 0.5591], ["Cl", "4i", 0.3213, 0, 0.1953]]}}, "measured": ["Measured at an unlisted temperature: a = 11.948 Å, b = 6.855 Å, c = 7.050 Å and β = 125.69° (Zeitschrift für Kristallographie 219, 88, 2004; COD 8103997). The relaxed volume is 12.8% larger. In the measured cell, the relaxed fractional coordinates put every atom within 0.10 Å of its measured place."], "notes_on_the_results": {"notes": ["Relaxed GaCl₃: space group C2/m, 8 atoms in the primitive cell, 33.05 Å³ per atom, 2.21 g/cm³", "Neighbours: Ga has 4 Cl (1 at 2.13, 1 at 2.15 and 2 at 2.35 Å) [GaCl₄ tetrahedron, uneven bonds, angles 90 to 122°]. Cl1 has 2 Ga at 2.35 Å (90° apart). Cl2 has 1 Ga at 2.15 Å. Cl3 has 1 Ga at 2.13 Å. The shortest Ga–Ga distance is 3.32 Å.", "The strongest bonds, judged by their lengths, form separate Ga₂Cl₆ groups, and the shortest contact between those is Cl–Cl at 3.81 Å.", "Formation energy: −1.247 eV per atom, from α-Ga (space group Cmce) and Cl₂ molecules.", "Magnetism: no moments survive from a start with parallel spins.", "Band gap (BEEF-vdW): 4.02 eV, indirect, from a point near k = (0, 0.58, 0) to Γ. The least direct gap is 4.06 eV, at Γ. Here k is in the reciprocal axes of the conventional cell."]}, "run_times": {"this_calculation": ["VASP, BEEF-vdW single point (8 atoms, 3×3×3 k-mesh, spin-polarised, light settings): 35 s on 16 vCPUs (AMD EPYC).", "The learned potential PET-OMat, finite-difference Hessian to precondition DFT's relaxation, 2 runs (8 atoms): 12 to 13 s each on 4 vCPUs (AMD EPYC).", "VASP, BEEF-vdW relaxation, 2 runs (8 atoms): 2.7 min (72 k-points, 3 steps) and 5.2 min (3×3×3 k-mesh, 6 steps) on 16 vCPUs.", "VASP, BEEF-vdW single point with band energies (8 atoms, 48 k-points, bands at 92 k-points): 96 s on 16 vCPUs (Intel Xeon).", "Together these used 2.7 vCPU-hours."]}}